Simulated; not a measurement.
{"formula": "YbAl2", "space_group": "Fd-3m", "property": "relaxed structure and ground state", "method": {"name": "OFR2", "program": "VASP 6.6.1", "in_general": "The crystal is relaxed with density functional theory in VASP, a plane-wave PAW code, using OFR2, a meta-GGA functional that takes the density's Laplacian in place of the orbitals' kinetic energy, with spin. DFT starts from a learned potential's guess (PET-MAD or PET-OMat) where that lies near the starting structure, and from the starting structure too where the guess goes far. A few collinear magnetic orders are tried wherever a moment survives, and the relaxation keeps the starting symmetry unless such an order lowers it. All this is at 0 K, for perfectly ordered crystals, without zero-point energy, spin–orbit coupling, a Hubbard U or long-range dispersion forces. VASP gives the energies, forces and stresses, and our own optimiser moves the atoms and the cell, with the stress corrected for the finite cutoff. In our tests 14 of 17 magnets with up to four atoms gave a result, for 4 to 38 core-hours each, and most larger ones hadn't after three hours on 16 CPUs. Its stress missed its energy's slope by enough to move the volumes of elemental H, Mn and Fe by 4 to 5%, and its forces on Zr were noisy by up to 0.08 eV/Å. Two elements that it doesn't take here converged in it to energies that seem too low by over 0.1 eV per atom, and a compound could do the same.", "caveats": ["In our tests this functional took one or more elements, which it isn't run on, to energies that seem too low by over 0.1 eV per atom. A compound could do the same."]}, "values": {"volume_Å3_per_atom": 19.56, "density_g_per_cm3": 6.42, "formation_energy_eV_per_atom": -0.481, "band_gap_eV": 0.0, "magnetic_order": "none"}, "structure": {"origin_choice": 2, "cell": {"a": 7.772}, "sites": [["Yb", "8a", 0.125, 0.125, 0.125], ["Al", "16d", 0.5, 0.5, 0.5]], "relaxed_in": "OFR2", "starting_structure": "a calculated one from the Materials Project", "before_relaxation": {"space_group": "Fd-3m", "origin_choice": 2, "cell": {"a": 7.973}, "sites": [["Yb", "8a", 0.125, 0.125, 0.125], ["Al", "16d", 0.5, 0.5, 0.5]]}}, "notes_on_the_results": {"notes": ["Relaxed YbAl₂: space group Fd-3m, 6 atoms in the primitive cell, 19.56 Å³ per atom, 6.42 g/cm³", "Neighbours: Yb has 12 Al at 3.22 Å and 4 Yb at 3.37 Å. Al has 6 Al at 2.75 Å and 6 Yb at 3.22 Å [icosahedron].", "Formation energy: −0.481 eV per atom, from fcc Yb (space group Fm-3m) and fcc Al (space group Fm-3m).", "Yb's 4f electrons are in the valence. Functionals often place such levels poorly, and we haven't tested OFR2 on them.", "Magnetism: no moments. No lower state came from starting with parallel spins.", "Band gap (OFR2): none, so it is a metal. The density of states at the Fermi level, averaged over about 0.1 eV, is 0.92 per eV per atom."]}, "run_times": {"this_calculation": ["VASP, OFR2 single point, 4 runs (6 atoms): from 86 s (6×6×6 k-mesh, light settings) to 5.8 min (6×6×6 k-mesh, spin-polarised, light settings) on 4 vCPUs (AMD EPYC), summing to 15 min.", "The learned potential PET-OMat, finite-difference Hessian to precondition DFT's relaxation (6 atoms): 9 s on 4 vCPUs (AMD EPYC).", "VASP, OFR2 relaxation (6 atoms, 6×6×6 k-mesh, 4 steps): 4.4 min on 16 vCPUs (AMD EPYC).", "VASP, OFR2 single point with band energies (6 atoms, 7×7×7 k-mesh, bands at 45 k-points): 3.2 min on 4 vCPUs (AMD EPYC).", "Together these used 2.4 vCPU-hours."]}}